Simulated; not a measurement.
{"formula": "Pd3(AsO4)2", "space_group": "P-1", "property": "phonon spectrum", "method": {"name": "harmonic phonons by finite displacements in r²SCAN", "program": "The DFT code for the forces and phonopy 4.13 for the interpolation, with our own scripts for the force constants and sums", "known_error": "In our tests of r²SCAN on insulators without moments, the highest optical frequency at Γ, without any longitudinal shift, was typically 1.3% from the measured one (91 crystals) and the entropy at 298 K 1.2% (62), with nine in ten within about 6 and 4%, but one soft polar mode was 30% too low."}, "notes": ["The force constants are from frozen waves at 8 distinct wavevectors, on a superlattice that is at least 10 Å across.", "The LO–TO splitting is from Born charges and ε∞ found by perturbation theory with r²SCAN.", "The optical frequencies at Γ are without the shift of the longitudinal modes.", "The sums over the modes are given whether or not the crystal survives to each temperature, and leave out anharmonicity and thermal expansion.", "An instability between the calculated wavevectors could be missed, as could a weak one to a uniform strain.", "The Debye temperature is that of a Debye spectrum with the same mean frequency, and can lie far from the usual one, which rests on the sound waves.", "The dispersion's lines are in the reciprocal axes of the conventional cell, and run from Γ up to the wave that doubles the primitive cell. A point with * is interpolated, which is least sure for the lowest branches, and can make a real mode imaginary. At ζ = 0 the longitudinal modes have their shift for that direction.", "Wavevectors q are in the reciprocal axes of the conventional cell."], "caution": "The crystal's structure or ground state is in some doubt; see the notes after the results.", "structure": {"cell": {"a": 5.269, "b": 6.293, "c": 6.382, "alpha": 75.84, "beta": 88.47, "gamma": 64.9}, "sites": [["Pd", "1a", 0, 0, 0], ["Pd", "2i", 0.253, 0.182, 0.3327], ["As", "2i", 0.3353, 0.3143, 0.7938], ["O", "2i", 0.1392, 0.5908, 0.6369], ["O", "2i", 0.1648, 0.2322, 0.0152], ["O", "2i", 0.3542, 0.7026, 0.1326], ["O", "2i", 0.3597, 0.0973, 0.6572]], "relaxed_in": "r²SCAN", "starting_structure": "a calculated one from the Open Quantum Materials Database"}, "values": {"has_imaginary_modes": false, "highest_frequency_cm-1": 899, "optical_frequencies_at_gamma_cm-1": [103, 109, 115, 128, 134, 150, 170, 175, 181, 197, 214, 232, 233, 266, 270, 286, 318, 331, 361, 381, 430, 450, 494, 504, 515, 544, 569, 583, 657, 677, 736, 736, 834, 849, 853, 866], "highest_longitudinal_frequency_at_gamma_cm-1": 899, "frequencies_at_zone_boundary_cm-1": {"q = (1/2, 1/2, 1/2)": [32, 65, 101, 110, 115, 125, 145, 149, 151, 167, 179, 180, 192, 206, 226, 246, 262, 265, 277, 300, 334, 363, 375, 426, 450, 487, 511, 522, 552, 582, 588, 670, 711, 726, 746, 837, 852, 854, 875], "q = (0, 1/2, 1/2)": [35, 76, 86, 97, 109, 113, 119, 135, 159, 177, 183, 200, 200, 209, 227, 236, 262, 266, 269, 301, 347, 357, 380, 432, 458, 474, 489, 526, 568, 575, 595, 679, 721, 730, 733, 831, 855, 863, 868], "q = (0, 0, 1/2)": [36, 63, 68, 90, 108, 116, 124, 139, 149, 168, 181, 197, 199, 220, 228, 236, 256, 262, 295, 331, 334, 349, 367, 432, 449, 493, 499, 520, 557, 572, 586, 694, 709, 716, 750, 838, 851, 858, 867], "q = (1/2, 1/2, 0)": [37, 55, 86, 89, 97, 123, 139, 151, 163, 164, 172, 183, 195, 206, 245, 246, 254, 255, 282, 293, 332, 361, 398, 422, 450, 502, 509, 518, 544, 576, 586, 660, 677, 740, 741, 844, 854, 856, 874], "q = (0, 1/2, 0)": [44, 58, 77, 87, 98, 108, 130, 137, 144, 162, 166, 180, 198, 222, 242, 250, 269, 278, 280, 289, 342, 366, 369, 441, 465, 466, 500, 528, 566, 569, 594, 665, 676, 733, 749, 834, 850, 862, 888], "q = (1/2, 0, 1/2)": [59, 80, 83, 113, 123, 128, 134, 141, 160, 174, 181, 189, 202, 205, 220, 240, 244, 260, 272, 328, 335, 366, 368, 424, 449, 480, 506, 526, 574, 582, 586, 668, 723, 724, 736, 835, 856, 861, 877], "q = (1/2, 0, 0)": [65, 70, 80, 93, 96, 119, 127, 154, 158, 161, 172, 184, 206, 212, 223, 245, 259, 261, 299, 308, 318, 363, 381, 428, 453, 482, 503, 537, 569, 575, 585, 664, 674, 725, 754, 831, 850, 871, 885]}, "dispersion_cm-1": {"(ζ, 0, 0)": {"ζ = 0": [0, 0, 0, 103, 109, 115, 128, 134, 150, 170, 175, 181, 197, 214, 233, 234, 267, 270, 286, 318, 331, 361, 381, 430, 462, 494, 504, 515, 560, 569, 590, 665, 677, 736, 738, 846, 849, 866, 893], "ζ = 1/4*": [31, 49, 89, 98, 102, 119, 124, 135, 150, 162, 169, 189, 194, 203, 242, 248, 260, 274, 282, 316, 323, 361, 379, 432, 460, 482, 506, 524, 566, 573, 587, 665, 675, 728, 749, 839, 852, 864, 892], "ζ = 1/2": [65, 70, 80, 93, 96, 119, 127, 154, 158, 161, 172, 184, 206, 212, 223, 245, 259, 261, 299, 308, 318, 363, 381, 428, 453, 482, 503, 537, 569, 575, 585, 664, 674, 725, 754, 831, 850, 871, 885]}, "(0, ζ, 0)": {"ζ = 0": [0, 0, 0, 103, 109, 115, 128, 134, 150, 170, 175, 182, 198, 214, 233, 233, 267, 270, 286, 318, 331, 361, 381, 430, 456, 494, 505, 515, 564, 569, 592, 664, 677, 736, 741, 836, 849, 866, 890], "ζ = 1/4*": [23, 29, 77, 95, 103, 107, 126, 133, 147, 158, 175, 189, 192, 220, 235, 245, 267, 273, 284, 305, 338, 360, 377, 437, 456, 483, 501, 524, 566, 568, 593, 664, 676, 733, 745, 836, 849, 864, 889], "ζ = 1/2": [44, 58, 77, 87, 98, 108, 130, 137, 144, 162, 166, 180, 198, 222, 242, 250, 269, 278, 280, 289, 342, 366, 369, 441, 465, 466, 500, 528, 566, 569, 594, 665, 676, 733, 749, 834, 850, 862, 888]}, "(0, 0, ζ)": {"ζ = 0": [0, 0, 0, 103, 110, 115, 128, 134, 150, 172, 175, 184, 197, 214, 233, 233, 269, 270, 291, 318, 332, 361, 381, 430, 451, 494, 505, 515, 554, 569, 586, 677, 699, 736, 751, 840, 849, 861, 866], "ζ = 1/4*": [19, 39, 62, 93, 107, 111, 130, 140, 149, 164, 182, 188, 200, 215, 229, 237, 257, 271, 293, 324, 336, 351, 376, 431, 450, 494, 502, 518, 555, 571, 586, 685, 701, 729, 750, 839, 850, 860, 866], "ζ = 1/2": [36, 63, 68, 90, 108, 116, 124, 139, 149, 168, 181, 197, 199, 220, 228, 236, 256, 262, 295, 331, 334, 349, 367, 432, 449, 493, 499, 520, 557, 572, 586, 694, 709, 716, 750, 838, 851, 858, 867]}}, "density_of_states": {"bin_width_cm-1": 50, "percent_of_modes": [2, 8, 11, 11, 9, 8, 5, 5, 3, 5, 5, 7, 0, 4, 6, 0, 3, 7]}, "mean_frequency_cm-1": 383, "mean_frequency_by_element_cm-1": {"Pd": 190, "As": 315, "O": 472}, "debye_temperature_of_the_mean_frequency_K": 734, "widest_gap_cm-1": 60, "branch_groups": [{"branches": 23, "range_cm-1": [0, 398], "kinetic_energy_percent": {"O": 44, "Pd": 36, "As": 20}}, {"branches": 1, "range_cm-1": [422, 441], "kinetic_energy_percent": {"O": 87}}, {"branches": 4, "range_cm-1": [448, 537], "kinetic_energy_percent": {"O": 83}}, {"branches": 3, "range_cm-1": [543, 608], "kinetic_energy_percent": {"O": 89}}, {"branches": 4, "range_cm-1": [657, 771], "kinetic_energy_percent": {"O": 90}}, {"branches": 4, "range_cm-1": [831, 899], "kinetic_energy_percent": {"O": 86, "As": 14}}], "zero_point_energy_meV_per_atom": 71.1, "vibrational_free_energy_meV_per_atom": {"50 K": 71, "100 K": 69, "200 K": 59, "298 K": 41, "600 K": -47, "1000 K": -219}, "vibrational_entropy_J_per_K_mol_atoms": {"50 K": 1.9, "100 K": 5.9, "200 K": 13.8, "298 K": 20.4, "600 K": 35.0, "1000 K": 47.0}, "isochoric_heat_capacity_J_per_K_mol_atoms": {"50 K": 3.5, "100 K": 8.4, "200 K": 14.7, "298 K": 18.4, "600 K": 22.7, "1000 K": 24.1}, "isochoric_specific_heat_at_298_K_J_per_g_K": 0.4, "mean_on_site_force_constant_N_per_m": {"Pd": 330, "As": 683, "O": 267}, "rms_displacement_along_one_axis_at_298_K_Å": {"Pd": 0.091, "As": 0.089, "O": 0.113}, "rms_displacement_along_one_axis_at_0_K_Å": {"Pd": 0.036, "As": 0.036, "O": 0.06}, "rms_displacement_by_axis_at_298_K_Å": {"Pd": {"a": 0.095, "b": 0.103, "c": 0.085}, "As": {"a": 0.091, "b": 0.103, "c": 0.087}, "O": {"a": 0.114, "b": 0.124, "c": 0.117}}}, "ground_state": {"method": "r²SCAN", "program": "dft", "energy_above_hull_meV_per_atom": 72, "magnetic_order": "none"}, "notes_on_the_results": {"notes": ["The zone's boundary is listed only where a wave doubles the cell. The softest mode there has 62% of its kinetic energy on Pd, 26% on O and 12% on As. O moves furthest.", "The remaining notes are on the crystal's structure and ground state.", "In our tests on compounds of Rh, Ir, Pd, Pt or Au with oxygen or a halogen, so narrow a gap in r²SCAN was typically 45 to 65% narrower than HSE06's, which may itself be too wide."]}, "run_times": {"this_property": ["r²SCAN single point, 190 runs: from 20 s (13 atoms, 384 k-points) to 95 s (26 atoms, 192 k-points) on 16 vCPUs, summing to 2.7 h.", "r²SCAN DFPT permittivity and Born charges with their ground state (13 atoms, 120 k-points, further k-points of its own for the field's response): 1.9 min on 16 vCPUs (Intel Xeon).", "phonopy, phonon spectrum and thermal properties from given force constants (13 atoms): 5 s on 4 vCPUs (AMD EPYC).", "phonopy, phonon density of states from given force constants (13 atoms): 3 s on 4 vCPUs (AMD EPYC).", "phonopy, phonon dispersion from given force constants (13 atoms): 1 s on 4 vCPUs (AMD EPYC).", "Together these used 43 vCPU-hours."]}}